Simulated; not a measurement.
{"formula": "C17H16O4S2", "space_group": "C2/c", "property": "band gap", "method": {"name": "HSE06, without phonons or spin–orbit coupling, but for the values that name the coupling", "program": "dft", "known_error": ""}, "notes": ["HSE06's band edges were sought on its k-mesh, at points where the ground state's bands lie at or near their edges, and where its own levels pointed to a narrower gap. So a place that symmetry doesn't fix is usually taken from those bands, and is only rough.", "Coordinates of k are in the reciprocal axes of the conventional cell."], "structure": {"cell": {"a": 15.361, "b": 11.759, "c": 8.66, "beta": 105.41}, "sites": [["C", "4e", 0, 0.0784, 0.25], ["C", "8f", 0.042, 0.1956, 0.9976], ["C", "8f", 0.0524, 0.304, 0.9582], ["C", "8f", 0.1162, 0.3463, 0.8751], ["C", "8f", 0.1174, 0.4633, 0.8443], ["C", "8f", 0.1743, 0.2748, 0.8191], ["C", "8f", 0.1747, 0.4923, 0.26], ["C", "8f", 0.2308, 0.3192, 0.7334], ["C", "8f", 0.2311, 0.4356, 0.7037], ["H", "8f", 0.0072, 0.3667, 0.9872], ["H", "8f", 0.0532, 0.0247, 0.2263], ["H", "8f", 0.0818, 0.1237, 0.9774], ["H", "8f", 0.0731, 0.4802, 0.387], ["H", "8f", 0.1737, 0.1838, 0.8388], ["H", "8f", 0.1742, 0.4017, 0.2376], ["H", "8f", 0.226, 0.0309, 0.3669], ["H", "8f", 0.2265, 0.2363, 0.3141], ["O", "8f", 0.0923, 0.2581, 0.3887], ["O", "8f", 0.1022, 0.0743, 0.536], ["S", "8f", 0.0485, 0.1581, 0.4284]], "relaxed_in": "r²SCAN+rVV10", "starting_structure": "a measured one from the Crystallography Open Database"}, "values": {"band_gap_eV": 3.62, "gap_type": "indirect", "valence_top_at": "Γ", "conduction_bottom_at": "near k = (0, 0.45, 0)", "least_direct_gap_eV": 3.66, "least_direct_gap_at": "near k = (0.02, 0.31, 0)", "band_gap_with_spin_orbit_eV": 3.62}, "ground_state": {"method": "r²SCAN+rVV10", "program": "dft", "energy_above_hull_meV_per_atom": 240, "band_gap_eV": 2.92, "magnetic_order": "none"}, "notes_on_the_results": {"notes": ["At their nearest, the two edges' k-points lie 0.24 Å⁻¹ apart.", "Spin–orbit coupling doesn't change the gap in r²SCAN on this structure, and so is taken not to change HSE06's."]}, "run_times": {"this_property": ["HSE06 single point with band energies (78 atoms, 12 k-points, bands at 5 k-points): 43 s on 32 vCPUs (Intel Xeon).", "r²SCAN single point, 2 runs (78 atoms): 7 s (12 k-points) and 18 s (60 k-points) on 16 vCPUs (AMD EPYC).", "r²SCAN single point with band energies, 3 runs (78 atoms, 12 k-points): from 15 s (bands at 15 k-points) to 38 s (bands at 45 k-points) on 16 vCPUs (AMD EPYC), summing to 80 s.", "r²SCAN+SOC single point with band energies (78 atoms, 12 k-points, with a search for the band edges over many further k-points): 28 s on 16 vCPUs (AMD EPYC).", "Together these used 58 vCPU-minutes.", "Of these, the runs added for a study of the band edges with spin–orbit coupling (methods run: r²SCAN, r²SCAN+SOC) used 35 vCPU-minutes.", "A calculation may also rest on runs that weren't added for it."]}}